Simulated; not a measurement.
{"formula": "GdDySe2I2", "space_group": "Pmm2", "property": "band gap", "method": {"name": "HSE06, without phonons or spin–orbit coupling, but for the values that name the coupling", "program": "our DFT code", "known_error": "In our tests on six semiconductors with 4f electrons in the core, HSE06's gap was narrower than the measured one, mostly an edge of absorption, by 0.35 eV on average and by up to 0.6."}, "notes": ["Whether the gap is direct is judged in the zone of the magnetic cell, which is twice as large as the crystal's primitive cell and folds its bands.", "Real 4f levels can lie within the gap, and absorb light below it.", "That is with the moments along c, and is only an estimate, since a magnet's band edges may be other states in the two methods.", "The remaining notes are on the crystal's structure and ground state.", "Dy is calculated as trivalent, with its 4f electrons held in the core, so their moment and levels are left out. Its PAW file is pslibrary's, regenerated with an added f projector that was set by agreement with VASP.", "The ground state's values with spin–orbit coupling are our DFT code's without it, plus the changes that VASP finds in r²SCAN, since our DFT code can't add it with our PAW files that hold 4f electrons in the core.", "r²SCAN+rVV10 can choose the wrong magnetic order, or give one to a crystal that really has none."], "caution": "The crystal's structure or ground state is in some doubt; see the notes after the results.", "values": {"band_gap_eV": 3.05, "gap_type": "direct", "least_direct_gap_eV": 3.05, "band_gap_with_spin_orbit_eV": 2.72}, "structure": {"cell": {"a": 4.244, "b": 5.646, "c": 8.862}, "sites": [["Gd", "1a", 0, 0, 0], ["Dy", "1d", 0.5, 0.5, 0.2557], ["Se", "1b", 0, 0.5, 0.0403], ["Se", "1c", 0.5, 0, 0.2205], ["I", "1b", 0, 0.5, 0.4991], ["I", "1c", 0.5, 0, 0.7522]], "relaxed_in": "r²SCAN+rVV10", "starting_structure": "a calculated one from the Open Quantum Materials Database"}, "ground_state": {"method": "r²SCAN+rVV10", "program": "our DFT code", "energy_above_hull_meV_per_atom": 4, "band_gap_eV": 2.49, "band_gap_with_spin_orbit_eV": 2.16, "magnetic_order_without_the_4f_moments_of_Dy": "antiferromagnetic"}, "notes_on_the_results": {"notes": ["The gap with spin–orbit coupling is HSE06's, less the 0.33 eV that the coupling takes from the gap in VASP's r²SCAN on this structure.", "The remaining notes are on the crystal's structure and ground state.", "The ground state's band edges weren't searched for again with spin–orbit coupling, so its gap with that may be too wide."]}, "run_times": {"this_property": ["Our DFT code, HSE06 single point with band energies (12 atoms, 3×3×3 k-mesh, bands at 6 k-points, spin-polarised): 12 min on 16 vCPUs (Intel Xeon)."]}}